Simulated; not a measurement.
{"material": "amorphous As₂₄Sb₇S₆₉", "nominal_atomic_percent": {"As": 24.0, "S": 69.0, "Sb": 7.0}, "how_its_cells_were_made": "A learned potential (a NEP) cooled 6 melts of about 100 atoms (starting temperature 1200 K) at 0.7 K/ps, under 0.3 GPa, and another, PET-MAD, annealed them. VASP, in r²SCAN+rVV10 without spin, then relaxed each glass's atoms and volume at 0 K. The melts were cooled under a load, which was chosen to bring six trial glasses near their measured densities. So fast a quench leaves more disorder than a real glass has, and the composition may really crystallise or unmix.", "cells": 6, "density": {"method": "The volume that VASP's r²SCAN+rVV10 gave after the learned potential's quench.", "known_error": "It was about 4% under the measured density in 32 chalcogenide glasses and films.", "g_per_cm3": 3.01}, "thermal_conductivity": {"method": "Calculated by the harmonic theory of Allen and Feldman, in r²SCAN+rVV10 without spin, by our plane-wave PAW DFT code. That relaxed each cell's atoms again at its volume, to 0.003 eV/Å, and found its force constants by perturbation theory, at 300 eV and Γ. They were interpolated to 4×4×4 wavevectors, with the long-ranged forces of the Born charges. Those forces are left out in cells 1, 2, 4 and 5, and the levels there are smeared by 0.05 eV. A mode's diffusivity sums its couplings to the others by the heat flux, and we gave that sum's delta function a Gaussian's standard deviation of 0.53 to 0.58 meV, which is four spacings of the lower half of the modes. The modes have Bose–Einstein statistics, and the structure is frozen at every temperature. Anharmonicity, the long free paths of sound waves, any electrons' heat and a film's interfaces are left out.", "known_error": "It usually reads low, and it failed its check on changes. For about 35 chalcogenide glasses and films at room temperature, it gave a median of about 0.75 of the measured value, and 0.6 to 1.15 for eight in ten. Most bulk selenides read about 0.7, as did Ge₂Sb₂Te₅, the best-measured film, while one laboratory's films and two Te-rich glasses mostly read high. It followed the changes among bulk Ge–Ga–Se glasses, but among like tellurides it did worse than assuming none. Other temperatures are unchecked, and many such glasses soften or crystallise below 600 K.", "numerical_tests": "In tests on about ten chalcogenide cells, another k-point moved the value at 300 K by up to 4%, and the recommended 500 eV by about 1% at most. Leaving out the Born charges' forces lowered it by 2 to 6%. VASP's force constants, with our own sum, gave 7% more in one cell. Twice the atoms moved GeSe₂'s by −1 ± 3%.", "cautions": ["Some of these results are doubtful; see the notes after them."], "at_300_k_w_per_m_k": 0.172, "its_standard_error_over_the_cells": 0.005, "by_cell_at_300_k_w_per_m_k": {"1": 0.16, "2": 0.165, "3": 0.185, "4": 0.172, "5": 0.188, "6": 0.161}, "thermal_diffusivity_at_300_k_mm2_per_s": 0.123, "by_temperature_w_per_m_k": {"100 K": 0.147, "150 K": 0.16, "200 K": 0.166, "250 K": 0.17, "300 K": 0.172, "400 K": 0.174, "500 K": 0.175, "600 K": 0.176}, "notes_on_the_results": {"cautions": ["In cells 3 and 4, some interpolated modes away from Γ are imaginary, and are left out.", "Cell 2: Its response to a field was very uneven, or off by over 10% by the program's estimate, so it was run again without the field."]}}, "minimum_thermal_conductivity": {"method": "Cahill and Pohl's formula, for comparison, with the speeds of sound from Voigt's averages of VASP's r²SCAN+rVV10 elastic constants. For those a learned potential proposed how the ions follow a strain.", "known_error": "It reads high. For about 35 chalcogenides, the value at 300 K was a median 1.3 times the measured one, and 1.1 to 2.1 for eight in ten. Such cells' Young's moduli average about 14% under the measured ones, so the speeds are probably a little low.", "longitudinal_and_transverse_speeds_km_per_s": [2.6, 1.38], "at_300_k_w_per_m_k": 0.33, "at_high_temperature_w_per_m_k": 0.33}, "thermodynamics": {"method": "Our harmonic sums over the same r²SCAN+rVV10 modes of our DFT code, at constant volume.", "known_error": "They weren't checked against measurements. They leave out anharmonicity, expansion, the glass transition and the configurational entropy.", "heat_capacity_j_per_g_k": {"100 K": 0.288, "150 K": 0.367, "200 K": 0.415, "250 K": 0.444, "300 K": 0.462, "400 K": 0.483, "500 K": 0.493, "600 K": 0.499}, "vibrational_entropy_at_300_k_j_per_k_and_mole_of_atoms": 34.2, "zero_point_energy_mev_per_atom": 37.7}, "vibrations": {"method": "Our sums over the same harmonic r²SCAN+rVV10 modes and Allen–Feldman diffusivities of our DFT code, with the cells pooled. A participation ratio is 1 where all atoms share a mode's energy equally.", "known_error": "They weren't checked against measurements. In four cells of various glasses, VASP's wavenumbers agreed within about 5 cm⁻¹ (root mean square). So small a cell describes the lowest band poorly, and overstates a localised mode's participation ratio.", "columns": ["per cent of the modes", "their mean diffusivity in mm²/s", "per cent of the conductivity at 300 K", "their mean participation ratio at Γ", "per cent of the infrared intensity at Γ, by the Born charges of cells 3 and 6"], "by_wavenumber_per_cm": {"0 to 50": [11.6, 0.379, 39.4, 0.42, 0.7], "50 to 100": [18.2, 0.192, 31.2, 0.42, 3.2], "100 to 150": [15.3, 0.112, 15.1, 0.36, 7.7], "150 to 200": [11.7, 0.052, 5.2, 0.22, 7.2], "200 to 250": [5.6, 0.018, 0.8, 0.09, 6.7], "250 to 300": [7.3, 0.042, 2.4, 0.11, 34.2], "300 to 350": [13.4, 0.045, 4.4, 0.16, 28.3], "350 to 400": [9.6, 0.02, 1.4, 0.1, 8.5], "400 to 450": [1.9, 0.005, 0.1, 0.03, 1.2], "450 to 500": [3.7, 0.002, 0.0, 0.03, 1.4], "500 to 550": [1.4, 0.001, 0.0, 0.02, 0.6], "550 to 600": [0.1, 0.0, 0.0, 0.02, 0.2], "600 to 650": [0.1, 0.0, 0.0, 0.02, 0.0]}}, "run_times": ["r²SCAN+rVV10 relaxation, perturbation theory and Allen–Feldman sums in our DFT code, 4 runs (97 to 103 atoms): 523 to 1,060 s each on 16 vCPUs (AMD EPYC, Intel Xeon).", "r²SCAN+rVV10 relaxation, perturbation theory with a field and Allen–Feldman sums in our DFT code, 3 runs (97 to 103 atoms): 479 to 792 s each on 16 vCPUs (AMD EPYC)."]}